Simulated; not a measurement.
{"material": "amorphous Si₆₈B₂₂Mg₁₀ oxide", "nominal_atomic_percent": {"B": 7.89, "Mg": 3.58, "O": 64.16, "Si": 24.37}, "how_its_cells_were_made": "The learned potential PET-MAD-S 1.6 cooled 6 melts of about 101 atoms (starting temperature 4300 to 4500 K) at 120 K/ps, with its pressure corrected to DFT's, to 45% of their starting temperature, and then to 300 K in a few ps. VASP, in r²SCAN+rVV10 without spin, then relaxed each glass's atoms and volume at 0 K. Springs kept the hot anions from pairing. So fast a quench leaves more disorder than a real glass has, and the composition may really crystallise or unmix.", "caution": "Some of these results are doubtful; see the notes after them.", "cell": "Number 5 of 6. One cell's values scatter about the glass's.", "atoms_in_the_cell": {"B": 8, "Mg": 4, "O": 64, "Si": 24}, "structure": {"method": "A learned potential's quench, last relaxed in r²SCAN+rVV10 by our DFT code.", "cubic_cell_side_angstrom": 11.213, "positions_angstrom": {"B": [[1.91, 1.25, 6.29], [3.58, 2.84, 6.6], [4.16, 8.52, 1.65], [9.79, 11.08, 2.7], [2.6, 4.04, 3.0], [0.81, 6.12, 6.31], [3.82, 10.72, 6.51], [2.97, 2.91, 8.97]], "Mg": [[0.77, 3.73, 7.22], [9.37, 4.8, 6.18], [5.21, 6.18, 9.37], [0.78, 1.02, 9.59]], "O": [[10.48, 6.0, 1.78], [1.66, 9.32, 4.31], [10.45, 0.84, 3.01], [1.63, 5.91, 0.77], [6.42, 9.2, 9.13], [1.83, 8.19, 8.28], [7.78, 1.6, 7.63], [3.01, 6.31, 9.79], [10.28, 2.87, 6.63], [7.02, 1.74, 5.1], [1.64, 2.67, 8.77], [2.82, 2.7, 2.8], [1.32, 4.49, 2.88], [6.82, 10.68, 6.32], [8.32, 5.57, 4.71], [4.58, 10.27, 7.54], [10.99, 1.29, 11.13], [8.13, 8.63, 7.19], [5.38, 4.76, 10.49], [3.86, 8.85, 9.56], [8.83, 5.62, 10.81], [4.84, 9.39, 0.88], [4.99, 1.39, 3.41], [0.82, 7.37, 5.81], [3.91, 8.83, 2.95], [4.96, 5.6, 5.48], [6.11, 6.18, 3.2], [6.3, 2.27, 10.47], [4.87, 11.12, 10.11], [3.63, 2.77, 10.14], [2.92, 0.48, 6.76], [4.17, 6.8, 7.64], [2.25, 2.61, 6.14], [0.08, 5.1, 5.92], [7.83, 9.13, 4.57], [1.8, 10.66, 9.41], [6.43, 0.22, 0.92], [1.74, 8.35, 10.89], [9.31, 5.43, 8.08], [10.22, 0.78, 8.22], [3.8, 0.61, 1.27], [8.13, 4.95, 2.06], [8.02, 0.38, 9.92], [3.46, 7.72, 5.27], [3.76, 7.34, 1.06], [4.62, 2.53, 5.82], [8.47, 1.8, 0.86], [5.9, 8.1, 6.08], [1.14, 7.09, 3.15], [5.92, 3.75, 3.93], [10.2, 3.73, 0.76], [3.61, 4.93, 3.32], [9.24, 0.49, 5.79], [9.22, 2.67, 9.74], [0.66, 0.78, 6.17], [9.09, 9.99, 2.44], [7.05, 6.66, 8.87], [10.34, 8.51, 4.17], [1.72, 5.75, 7.39], [9.0, 7.85, 9.48], [3.76, 3.33, 7.85], [8.32, 7.43, 2.72], [4.84, 3.02, 1.23], [3.98, 10.25, 5.22]], "Si": [[8.8, 1.38, 8.89], [7.64, 8.24, 8.68], [5.11, 5.13, 3.92], [10.4, 1.28, 6.61], [2.62, 6.8, 8.25], [7.29, 1.19, 11.16], [5.63, 2.32, 4.57], [9.83, 2.32, 0.08], [8.91, 8.71, 3.46], [9.37, 5.07, 1.03], [4.95, 10.95, 0.53], [5.06, 3.27, 10.84], [7.16, 9.12, 6.01], [7.7, 0.81, 6.2], [2.21, 9.18, 9.55], [8.71, 6.19, 9.32], [0.64, 8.05, 4.35], [4.1, 1.94, 2.16], [3.26, 9.07, 4.39], [0.81, 5.84, 2.17], [7.77, 5.97, 3.28], [2.54, 6.99, 0.05], [4.96, 9.91, 9.06], [4.68, 7.06, 6.08]]}}, "density": {"method": "The volume that VASP's r²SCAN+rVV10 gave after the learned potential's quench.", "known_error": "It was 4% from the measured density (root mean square) in 45 oxide glasses and dense films.", "g_per_cm3": 2.22}, "thermal_conductivity": {"method": "Calculated by the harmonic theory of Allen and Feldman, in r²SCAN+rVV10 without spin, by our plane-wave PAW DFT code. That relaxed the cell's atoms again at its volume, to 0.003 eV/Å, and found its force constants by perturbation theory, at 500 eV and Γ. They were interpolated to 4×4×4 wavevectors, with the long-ranged forces of the Born charges. A mode's diffusivity sums its couplings to the others by the heat flux, and we gave that sum's delta function a Gaussian's standard deviation of 1.6 meV, which is four spacings of the lower half of the modes. The modes have Bose–Einstein statistics, and the structure is frozen at every temperature. Anharmonicity, the long free paths of sound waves, any electrons' heat and a film's interfaces are left out.", "known_error": "It usually reads low, and it failed its check on films. For about 55 bulk oxide glasses at room temperature, it gave a median 0.8 of the measured value, and 0.65 to 1.1 for eight in ten. About a quarter of those were measured as diffusivities, which we multiplied by our own heat capacities. For 19 oxide and nitride films the median was 0.8 too, but that range was 0.5 to 1.6, and it predicted the changes between one laboratory's films no better than assuming none. In–Zn and In–Ga–Zn oxides read 0.45 to 0.75, and no oxide of Hf or Zr could be checked. Other temperatures are nearly unchecked, and the cold values can be much lower still, as Si₃N₄'s was at 100 K.", "at_300_k_w_per_m_k": 0.769, "along_x_y_and_z_at_300_k_w_per_m_k": [0.784, 0.652, 0.873], "by_temperature_w_per_m_k": {"100 K": 0.377, "150 K": 0.526, "200 K": 0.633, "250 K": 0.711, "300 K": 0.769, "400 K": 0.851, "500 K": 0.902, "600 K": 0.936}}, "dielectric_response": {"method": "Perturbation theory in r²SCAN+rVV10 by our DFT code, on a shifted 2×2×2 mesh, with the ions' part from the harmonic modes at Γ. One soft mode can dominate that part in a cell.", "known_error": "These weren't themselves checked against measurements. In 356 oxide cells both constants were a median 2% above those of a method in VASP, whose static constant erred by about 25% against measured oxides. That one was 1.6 to 1.8 times too high for five of nine films with much La or Zr, and only 0.4 to 0.6 of the four highest measured constants, those of Nb₂O₅, SrTa₂O₆, LaLuO₃ and a bismuth borate.", "electronic_dielectric_constant": 2.2, "static_dielectric_constant": 4.17, "mean_born_charges_e": {"B": 2.13, "Mg": 2.01, "O": -1.57, "Si": 3.14}}, "notes_on_the_results": {"caution": ["In this cell, as last relaxed in r²SCAN+rVV10 by our DFT code, boron has only two neighbours within 2 Å at 1 of 8 sites. The learned potential's fast quench often leaves such atoms, which a real glass needn't have. In r²SCAN+rVV10, cells with them typically have a harmonic mode at 1,800 to 2,100 cm⁻¹, which cells without them lack."]}, "run_times": ["r²SCAN+rVV10 relaxation, perturbation theory with a field and Allen–Feldman sums in our DFT code (100 atoms): 399 s on 16 vCPUs (AMD EPYC)."]}